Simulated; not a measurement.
{"material": "ZnO with Na on 16.7% of the cation sites and B on 16.7% of the cation sites, stress-free", "wanted": "its permittivity, stiffness and piezoelectric constants", "series": ["ZnO with n Na on cation sites and n B on cation sites, in a cell of 48 formula units, stress-free: the number n changes", "ZnO with 8 Na on cation sites and 8 X on cation sites, in a cell of 48 formula units, stress-free: the element X changes"], "method": "Plane-wave PAW DFT in our DFT code, at 0 K, in a neutral periodic cell of 48 formula units, Zn32Na8B8O48, with a smooth cutoff centred at 570 eV (510 in HSE06). Structures were searched with the learned potential PET-MAD, and relaxed on the forces of r²SCAN+rVV10. The cations are in one fixed quasi-random arrangement. The cell's a and c are relaxed, and it keeps its hexagonal shape. Values in r²SCAN, PBEsol, LDA and HSE06 are each relaxed again in that functional, on its own lattice. Gaps are between the last filled and the first empty level on four k-points that include Γ, after a search for lower electronic states. Optical permittivities and Born charges are by perturbation theory, on k-points that our DFT code refines. The ions' harmonic response, the stiffness and the Berry phases are by finite differences on a shifted 2×2×2 k-mesh, and in HSE06 on those four points.", "definitions": "Permittivities are relative and at fixed strain, stiffnesses are at fixed field, and piezoelectric constants are the proper ones. All are those of one domain, with no part from moving walls, hopping defects or a change of phase. Axis 3 is c, from a cation to the anion that it bonds along c, and the tensors are averaged about it. d33f = e33/C33 and e31f = e31 − e33·C13/C33 are a clamped film's, kt² = e33²/(e33² + ε₀·ε33·C33), and the sound speed is the longitudinal one at open circuit. The effective polar frequency is that at which one vibration with all the Born charges' strength would give the ions' part of the permittivity. The shifts are means along axis 3, for a field or a strain along it, and linearity is tested only there. Coordinations are Hoppe's effective ones.", "known_errors": ["Mean errors of r²SCAN+rVV10 against measurements at room temperature, with marks that were set beforehand: undoped wurtzites' stiffness, 5% on 15 values (mark 10%); undoped wurtzites' piezoelectric constants, 17% on 6 values (mark 20%); undoped wurtzites' static permittivity, 8% on 5 values (mark 15%); d33 in wurtzite alloys other than AlScN, 57% on 4 values (mark 30%), which misses; their gain in d33, 37% on 6 changes with doping (mark 50%); wurtzites' optical permittivity, 12% on 11 values (mark 10%) and 37% on 5 changes with doping (mark 50%), which misses.", "For ZnO and its alloys alone, the sizes were off by these amounts: static permittivity +12 to +18% (2 values); constants e +9 to +43% (3 values); constants d +71 to +122% (2 values); stiffness −19 to +14% (5 values); optical permittivity +13 to +20% (7 values).", "Most alloys' measured values are films' or resonators', and laboratories differ by up to about half, so that error may not all be the method's. Strained films, GaN's piezoelectric constants and hosts other than AlN, GaN and ZnO weren't checked against measurements.", "Against denser k-meshes, in three alloys, the semilocal permittivities, stiffnesses and e33 moved by 0.2% at most, and the shears' e by under 2%.", "In 8 polar cells VASP, along our DFT code's patterns of shifts, differed on average by 12.6% in the ions' part of ε33, 1.2% in e33 and 0.3% in C33.", "In 12 nitride alloys, the standard deviation between two or three quasi-random arrangements was 0 to 8% in e33, 1 to 12% in d33f and 0 to 5% in ε33."], "phases": {"wurtzite": {"static_permittivity_33": {"r²SCAN+rVV10": 9.93, "r²SCAN": 9.52, "PBEsol": 10.2, "LDA": 9.93, "HSE06": 9.71}, "static_permittivity_11": {"r²SCAN+rVV10": 9.64, "r²SCAN": 9.38, "PBEsol": 10.18, "LDA": 9.72, "HSE06": 9.84}, "optical_permittivity_33": {"r²SCAN+rVV10": 3.73, "r²SCAN": 3.69, "PBEsol": 4.17, "LDA": 4.11, "HSE06": 3.32}, "optical_permittivity_11": {"r²SCAN+rVV10": 3.65, "r²SCAN": 3.6, "PBEsol": 4.07, "LDA": 4.01, "HSE06": 3.25}, "e33_C_per_m2": {"r²SCAN+rVV10": 1.33, "r²SCAN": 1.14, "PBEsol": 1.09, "LDA": 1.25, "HSE06": 1.15}, "e31_C_per_m2": {"r²SCAN+rVV10": -0.25, "r²SCAN": -0.35, "PBEsol": -0.34, "LDA": -0.27, "HSE06": -0.17}, "e15_C_per_m2": {"r²SCAN+rVV10": -0.35, "r²SCAN": -0.35, "PBEsol": -0.34, "LDA": -0.35, "HSE06": -0.27}, "d33_pm_per_V": {"r²SCAN+rVV10": 15.6, "r²SCAN": 13.9, "PBEsol": 13.3, "LDA": 13.7, "HSE06": 12.6}, "d31_pm_per_V": {"r²SCAN+rVV10": -5.8, "r²SCAN": -5.7, "PBEsol": -5.6, "LDA": -5.3, "HSE06": -4.2}, "d15_pm_per_V": {"r²SCAN+rVV10": -11.3, "r²SCAN": -11.3, "PBEsol": -11.6, "LDA": -11.1, "HSE06": -8.3}, "d33f_pm_per_V": {"r²SCAN+rVV10": 9.91, "r²SCAN": 8.41, "PBEsol": 8.19, "LDA": 8.65, "HSE06": 9.21}, "e31f_C_per_m2": {"r²SCAN+rVV10": -0.9, "r²SCAN": -0.9, "PBEsol": -0.84, "LDA": -0.86, "HSE06": -0.63}, "thickness_coupling_kt2_percent": {"r²SCAN+rVV10": 13.0, "r²SCAN": 10.2, "PBEsol": 9.0, "LDA": 10.9, "HSE06": 11.0}, "C33_GPa": {"r²SCAN+rVV10": 134, "r²SCAN": 136, "PBEsol": 133, "LDA": 144, "HSE06": 125}, "C11_GPa": {"r²SCAN+rVV10": 139, "r²SCAN": 142, "PBEsol": 135, "LDA": 147, "HSE06": 129}, "C12_GPa": {"r²SCAN+rVV10": 78, "r²SCAN": 77, "PBEsol": 73, "LDA": 82, "HSE06": 63}, "C13_GPa": {"r²SCAN+rVV10": 66, "r²SCAN": 65, "PBEsol": 61, "LDA": 69, "HSE06": 50}, "C44_GPa": {"r²SCAN+rVV10": 31, "r²SCAN": 31, "PBEsol": 30, "LDA": 31, "HSE06": 32}, "sound_speed_along_c_km_per_s": {"r²SCAN+rVV10": 5.67, "r²SCAN": 5.66, "PBEsol": 5.55, "LDA": 5.73, "HSE06": 5.5}, "gap_eV": {"r²SCAN+rVV10": 1.27, "r²SCAN": 1.29, "PBEsol": 0.82, "LDA": 0.91, "HSE06": 2.46}, "lattice_constants_A": {"r²SCAN+rVV10": [3.196, 5.113], "r²SCAN": [3.209, 5.142], "PBEsol": [3.205, 5.15], "LDA": [3.158, 5.073], "HSE06": [3.228, 5.169]}, "what_explains_them_in_r²SCAN+rVV10": {"c_over_a": 1.6, "mean_u": 0.3753, "least_and_most_buckling_of_a_column_A": [0.25, 1.21], "volume_per_cation_site_A3": 22.61, "density_g_per_cm3": 4.791, "by_element": {"Zn": {"coordination": 3.7, "bond_A": 1.956, "bader_charge_e": 1.29, "born_charge_11_33_e": [2.02, 2.1], "shift_against_O_pm_per_MV_per_cm": 0.47, "shift_against_O_pm_per_percent_of_strain": 1.39}, "Na": {"coordination": 4.0, "bond_A": 2.216, "bader_charge_e": 0.86, "born_charge_11_33_e": [1.03, 1.06], "shift_against_O_pm_per_MV_per_cm": 0.44, "shift_against_O_pm_per_percent_of_strain": 2.76}, "B": {"coordination": 3.1, "bond_A": 1.406, "bader_charge_e": 2.42, "born_charge_11_33_e": [2.22, 2.46], "shift_against_O_pm_per_MV_per_cm": 0.14, "shift_against_O_pm_per_percent_of_strain": 0.12}, "O": {"coordination": 2.3, "bond_A": 1.671, "bader_charge_e": -1.41, "born_charge_11_33_e": [-1.89, -1.99]}}, "largest_shear_stress_that_the_held_shape_leaves_GPa": 1.2, "effective_polar_frequency_11_33_per_cm": [371, 382], "ions'_part_of_the_permittivity_33": {"linear": 6.2, "between fields of ±1 MV/cm": 6.33}, "with_the_ions_clamped": {"e33_C_per_m2": -0.49, "C33_GPa": 323}, "ions'_part_of_e33_C_per_m2": {"linear": 1.82, "between strains of ±0.5%": 1.88}}}}, "changes": {"from": "ZnO, stress-free", "the wurtzite phase's static permittivity along c": {"r²SCAN+rVV10": 0.41, "r²SCAN": -0.13, "PBEsol": -0.66, "LDA": -0.18, "HSE06": 0.67, "methods_agree_on_the_sign": "no"}, "the wurtzite phase's e33, in C/m²": {"r²SCAN+rVV10": 0.0, "r²SCAN": -0.12, "PBEsol": -0.16, "LDA": -0.07, "HSE06": -0.01, "methods_agree_on_the_sign": "too close to tell"}, "the wurtzite phase's d33 with its plane clamped, in pm/V": {"r²SCAN+rVV10": 3.96, "r²SCAN": 2.7, "PBEsol": 2.44, "LDA": 3.14, "HSE06": 3.91, "methods_agree_on_the_sign": "yes"}, "the wurtzite phase's thickness coupling kt², in %": {"r²SCAN+rVV10": 4.4, "r²SCAN": 2.4, "PBEsol": 2.1, "LDA": 3.4, "HSE06": 3.9, "methods_agree_on_the_sign": "yes"}, "the wurtzite phase's C33, in GPa": {"r²SCAN+rVV10": -89, "r²SCAN": -85, "PBEsol": -84, "LDA": -95, "HSE06": -94, "methods_agree_on_the_sign": "yes"}}, "r²SCAN+rVV10_structure_of_the_wurtzite_phase": {"cell_A": [[9.587, 0.0, 0.0], [0.0, 11.07, 0.0], [0.0, 0.0, 10.226]], "fractional_positions": {"Zn": "0.9955 0.9874 0.0068; 0.1830 0.2567 0.0001; 0.0159 0.1571 0.2494; 0.9914 0.9952 0.4999; 0.1792 0.2416 0.5068; 0.0098 0.1609 0.7589; 0.1774 0.4202 0.7344; 0.9956 0.6548 0.2315; 0.1636 0.8973 0.2427; 0.0213 0.5053 0.4921; 0.9900 0.6658 0.7471; 0.1552 0.9029 0.7467; 0.3399 0.1620 0.2369; 0.4965 0.4297 0.2464; 0.4999 0.2407 0.5059; 0.3202 0.5176 0.0092; 0.4860 0.7405 0.0034; 0.4940 0.9188 0.2382; 0.4817 0.7556 0.4789; 0.4980 0.9093 0.7475; 0.8452 0.2594 0.0106; 0.6702 0.1758 0.2462; 0.6578 0.0083 0.5035; 0.8430 0.2462 0.5066; 0.6616 0.1872 0.7628; 0.8433 0.4161 0.7397; 0.6806 0.4945 0.0196; 0.8128 0.9113 0.2508; 0.6266 0.5017 0.5096; 0.8117 0.7511 0.5039; 0.6630 0.6729 0.7499; 0.8207 0.9277 0.7564", "Na": "0.1814 0.4276 0.2496; 0.3235 0.0035 0.9722; 0.3182 0.9888 0.4977; 0.3576 0.1711 0.7577; 0.5127 0.4448 0.7797; 0.3206 0.6814 0.7289; 0.6460 0.0269 0.9857; 0.8120 0.7420 0.9941", "B": "0.0014 0.4961 0.9474; 0.1784 0.7565 0.0070; 0.1005 0.7642 0.4980; 0.5006 0.2796 0.0191; 0.3820 0.6571 0.2583; 0.3309 0.4594 0.5149; 0.8910 0.3952 0.2736; 0.7128 0.6339 0.2734", "O": "0.9905 0.9890 0.1992; 0.1701 0.2450 0.1858; 0.0103 0.1611 0.4414; 0.2044 0.4243 0.4604; 0.9972 0.9985 0.6892; 0.1633 0.2551 0.6952; 0.0102 0.1653 0.9539; 0.1340 0.4356 0.9446; 0.9655 0.4823 0.2107; 0.1359 0.7448 0.1383; 0.0162 0.6775 0.4333; 0.1332 0.8700 0.4344; 0.0095 0.5023 0.6794; 0.1285 0.7510 0.6297; 0.9918 0.6170 0.9328; 0.1389 0.8596 0.9392; 0.3182 0.9930 0.1932; 0.5090 0.2667 0.1735; 0.3407 0.1765 0.4260; 0.4564 0.4339 0.4433; 0.3205 0.9833 0.7152; 0.5250 0.2780 0.6789; 0.3818 0.2140 0.9715; 0.4903 0.4125 0.9972; 0.3515 0.5465 0.1951; 0.4619 0.7413 0.1927; 0.3442 0.6690 0.3852; 0.5147 0.9152 0.4259; 0.3366 0.4969 0.6421; 0.5178 0.7517 0.6584; 0.2784 0.6806 0.9506; 0.5017 0.8912 0.9322; 0.6627 0.0103 0.1959; 0.8482 0.2873 0.2091; 0.6754 0.1776 0.4351; 0.8719 0.4041 0.4094; 0.6583 0.0193 0.6963; 0.8437 0.2485 0.6981; 0.6430 0.2356 0.9634; 0.8752 0.4277 0.9437; 0.6680 0.5303 0.2110; 0.8001 0.7191 0.2162; 0.6822 0.6460 0.4069; 0.8244 0.9138 0.4426; 0.7005 0.5142 0.6734; 0.8317 0.7576 0.6910; 0.6223 0.6326 0.9271; 0.8323 0.9274 0.9388"}}, "run_times": ["one phase's search with PET-MAD, and its r²SCAN+rVV10 relaxations in our DFT code, 2 runs (96 atoms): 245 to 394 s each on 8 vCPUs (Intel Xeon).", "r²SCAN+rVV10 relaxations and responses to fields and strains, for 1 phase, in our DFT code (96 atoms): 3,444 s on 16 vCPUs (AMD EPYC).", "the phases relaxed again in r²SCAN, in our DFT code, with steps from PET-MAD (96 atoms): 63 s on 8 vCPUs (Intel Xeon).", "r²SCAN relaxations and responses to fields and strains, for 1 phase, in our DFT code (96 atoms): 2,791 s on 16 vCPUs (AMD EPYC).", "the phases relaxed again in PBEsol, in our DFT code, with steps from PET-MAD (96 atoms): 61 s on 8 vCPUs (AMD EPYC).", "PBEsol relaxations and responses to fields and strains, for 1 phase, in our DFT code (96 atoms): 2,149 s on 16 vCPUs (AMD EPYC).", "the phases relaxed again in LDA, in our DFT code, with steps from PET-MAD (96 atoms): 65 s on 8 vCPUs (Intel Xeon).", "LDA relaxations and responses to fields and strains, for 1 phase, in our DFT code (96 atoms): 2,921 s on 16 vCPUs (AMD EPYC).", "HSE06 relaxations and responses to fields and strains, for 1 phase, in our DFT code (96 atoms): 13,818 s on 16 vCPUs (AMD EPYC)."]}